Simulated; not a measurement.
{"formula": "Sc2ZrSn", "space_group": "P4/mmm", "property": "electric field gradients and quadrupole couplings", "method": {"name": "r²SCAN", "program": "dft", "known_error": "In our tests on 74 crystals, none a known magnet or with a U, 83 quadrupole couplings lay typically 10% from the measured ones, but small ones can be far off, and in four salts with nearly degenerate d orbitals Fe's Mössbauer splittings were mostly 1.6 to 3 times too large."}, "notes": ["The gradients are for atoms at rest. Vzz is the tensor's principal value of largest size. A coupling is the size of eQVzz/h, for the isotope's tabulated quadrupole moment Q (Stone, IAEA, INDC(NDS)-0833, 2021).", "Spin–orbit coupling is left out, which can move the gradients at and beside Sn. In our tests it moved some heavy elements' by next to nothing, and Bi's in Bi₂Se₃ by over half.", "The gradients are those of the magnetic state, whose order, uneven filling of the orbitals or slight distortion can give a site a gradient or an asymmetry that the structure's symmetry forbids. Where it makes a site's atoms differ, the largest is given. An NQR line leaves out the hyperfine field of that order, which would split it.", "The remaining notes are on the crystal's structure and ground state.", "r²SCAN can give a metal moments that are too large, or that the real one lacks, and can choose the wrong order."], "caution": "Some of these results are doubtful; see the notes after them.", "values": {"sites": {"Sc": {"Vzz_1e21_V_per_m2": -2.61, "asymmetry": 0.46, "Vzz_axis": "at right angles to c", "isotope": "45Sc", "quadrupole_coupling_size_MHz": 13.9, "highest_NQR_line_MHz": 2.91}, "Zr": {"Vzz_1e21_V_per_m2": -5.47, "asymmetry": 0.0, "isotope": "91Zr", "quadrupole_coupling_size_MHz": 23.3, "highest_NQR_line_MHz": 6.99}, "Sn": {"Vzz_1e21_V_per_m2": 0.52, "asymmetry": 0.0}}}, "structure": {"cell": {"a": 4.513, "c": 4.471}, "sites": [["Sc", "2e", 0, 0.5, 0.5], ["Zr", "1a", 0, 0, 0], ["Sn", "1c", 0.5, 0.5, 0]], "relaxed_in": "r²SCAN", "starting_structure": "a calculated one from the Alexandria database"}, "ground_state": {"method": "r²SCAN", "program": "dft", "energy_above_hull_meV_per_atom": 86, "magnetic_order": "ferromagnetic"}, "notes_on_the_results": {"notes": ["At Zr and Sn, a coarser mesh of k-points may change the gradient by up to a quarter, or by 0.04 × 10²¹ V/m² where it is small."]}, "run_times": {"this_property": ["r²SCAN single point with electric field gradients, 2 runs (4 atoms, spin-polarised): 43 s (4,312 k-points) and 80 s (11,016 k-points) on 16 vCPUs (AMD EPYC)."]}}